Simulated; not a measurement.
{"formula": "Mg2VI6", "space_group": "P-31m", "property": "effective masses", "method": {"name": "r²SCAN+U+rVV10 without spin–orbit coupling or phonons, as the bare bands' conductivity masses, averaged over each edge's carriers at 300 K", "program": "The DFT code and BoltzTraP2 26.3.1"}, "notes": ["A carrier's mass is the harmonic mean over directions.", "The distance to the next band is the least at one k-point, among the states within 0.1 eV of the edge.", "The masses are averaged over magnetic domains.", "Spin–orbit coupling on its heavy atoms can change the masses markedly.", "The moments are held in their order, which a real crystal may have lost at 300 K. Another order, even of nearly the same energy, can halve or double a heavy mass.", "These masses can depend strongly on the U, and with the same U two codes differed by a quarter in one of our tests. Real carriers in such a crystal may hop as small polarons, which are left out.", "The remaining notes are on the crystal's structure and ground state.", "In our tests on five chlorides and bromides, the gap in r²SCAN with a U was up to 1.5 eV too narrow.", "r²SCAN+U+rVV10 can choose the wrong magnetic order, or give one to a crystal that really has none."], "caution": "Some of these results are doubtful; see the notes after them.", "values": {"electron_mass_mₑ": 4.2, "electron_masses_by_direction_mₑ": {"in the ab plane": 4.8, "along c": 3.4}, "electron_density_of_states_mass_mₑ": 9.9, "effective_density_of_conduction_states_at_300_K_per_cm3": 7.8e+20, "distance_to_the_next_conduction_band_of_its_spin_eV": 0.01, "hole_mass_mₑ": 5.2, "hole_masses_by_direction_mₑ": {"in the ab plane": 4.4, "along c": 8.1}, "hole_density_of_states_mass_mₑ": 5.0, "effective_density_of_valence_states_at_300_K_per_cm3": 2.8e+20, "distance_to_the_next_valence_band_of_its_spin_eV": 0.01}, "structure": {"cell": {"a": 7.154, "c": 6.845}, "sites": [["Mg", "2c", "1/3", "2/3", 0], ["V", "1a", 0, 0, 0], ["I", "6k", 0.3286, 0, 0.2413]], "relaxed_in": "r²SCAN+U+rVV10 (U = 1 eV on V)", "starting_structure": "a guess, made by putting other elements into another crystal's structure, and relaxing or resizing it with learned potentials"}, "ground_state": {"method": "r²SCAN+U+rVV10", "program": "dft", "energy_above_hull_meV_per_atom": 0, "magnetic_order": "antiferromagnetic"}, "notes_on_the_results": {"notes": ["The magnetic cell is twice as large as the crystal's primitive cell. That folds the bands, so the next band can be the same one, brought from another wavevector."], "on_the_method": {"known_error": "We have no test on magnets or on bands as narrow as its electrons' and holes', whose masses depend strongly on the functional and the U, and whose real carriers often hop as small polarons."}}, "run_times": {"this_property": ["r²SCAN+U+rVV10 single point with band energies, 5 runs (18 atoms, 96 k-points, spin-polarised): from 57 s (bands at 33 k-points) to 2.5 min (bands at 320 k-points) on 16 vCPUs, summing to 7.8 min.", "BoltzTraP2, band interpolation and Boltzmann transport (18 atoms, 12 bands, 486 irreducible k-points): 6 s on 4 vCPUs (Intel Xeon).", "Together these used 2.1 vCPU-hours."]}}